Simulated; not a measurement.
{"formula": "Fr2KScF6", "space_group": "Fm-3m", "property": "refractive index and optical absorption", "method": {"name": "r²SCAN by independent particles, moved to HSE06's gap, without excitons, local fields, phonons or spin–orbit coupling", "program": "dft", "known_error": "In our tests on 54 crystals with direct gaps over 1.2 eV, it missed the refractive index measured below the gap by 3% on average, while Abbe numbers were about a quarter too high, and absorption near the edge was often only half the measured."}, "notes": ["The onsets rest on HSE06's gap, which is too narrow in such halides, and leave out excitons, which lower a real edge and so take back part of that error. In our tests on five, that gap lay from 1.5 eV under the measured edge of absorption to 0.3 above it.", "The remaining notes are on the crystal's structure and ground state.", "Nearly all the compounds of Fr from which the hull is built are copies of like elements' compounds, so a missing competing phase is likelier than usual.", "The gap of a halide in r²SCAN is typically 25 to 35% too narrow, by our tests.", "With spin–orbit coupling a gap in r²SCAN is usually too narrow, so it needn't be nearer the real one than the gap without."], "caution": "Some of these results are doubtful; see the notes after them.", "values": {"refractive_index_at_long_wavelengths": 1.54, "electronic_permittivity": 2.37, "refractive_index_at_589_nm": 1.55, "abbe_number": 81, "onset_of_direct_absorption_at_1_per_μm_eV": 8.75, "onset_above_band_gap_eV": 0.12, "onset_of_direct_absorption_at_10_per_μm_eV": 9.07, "direct_absorption_at_589_nm_per_μm": 0, "efficiency_of_an_ideal_solar_cell_0.5_μm_thick_by_direct_absorption_percent": 0.0}, "structure": {"cell": {"a": 9.265}, "sites": [["Fr", "8c", 0.25, 0.25, 0.25], ["K", "4a", 0, 0, 0], ["Sc", "4b", 0.5, 0.5, 0.5], ["F", "24e", 0.2813, 0, 0]], "relaxed_in": "r²SCAN", "starting_structure": "a guess, made by putting other elements into another crystal's structure, with its cell estimated from like compounds, by learned potentials and a fit to DFT's volumes"}, "ground_state": {"method": "r²SCAN", "program": "dft", "energy_above_hull_meV_per_atom": 0, "magnetic_order": "none"}, "notes_on_the_results": {"notes": ["Every transition is moved up by 1.17 eV, which makes the least direct gap 8.69 eV, as in HSE06. The band gap in HSE06 is 8.62 eV, and without phonons nothing is absorbed between the two.", "The transition across r²SCAN's least direct gap, at Γ, is forbidden or nearly so: its Kane energy 2|p|²/m is under 0.01 eV. The first transition at that point whose mean Kane energy is 1 eV or more lies 0.05 eV higher.", "Up to 16 eV, the mean ε₂, smoothed by 0.1 eV, has 5 peaks, of which the lowest in energy and the most prominent are 3.5 at 9.5 eV, 3.6 at 12.1 eV, 3.2 at 13.9 eV and 3.6 at 15.3 eV.", "Spin–orbit coupling, which is left out, narrows the least direct gap by 0.40 eV, and may move the onsets by as much."]}, "run_times": {"this_property": ["HSE06 single point with band energies (10 atoms, 3×3×3 k-mesh, bands at 4 k-points): 15 s on 16 vCPUs (Intel Xeon).", "r²SCAN single point with independent-particle optics, 2 runs (10 atoms, 5×5×5 k-mesh): 6 s (1 k-point for the optics, 36 empty bands) and 34 s (53 empty bands, k·p interpolation between the k-points) on 4 vCPUs (AMD EPYC).", "Together these used 6.7 vCPU-minutes."]}}